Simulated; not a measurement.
{"formula": "CsNbB2O6", "space_group": "Pmn2_1", "property": "piezoelectric response", "method": {"name": "r²SCAN, from the Berry phases and stresses of strained cells, the Born charges and the vibrations at Γ, at 0 K", "program": "dft", "known_error": "In our tests of r²SCAN on three crystals like wurtzite, d₃₃ was 2 to 20% from the measured one, and a soft crystal's coefficients, or those whose electrons' and atoms' parts largely cancel, can be much further off."}, "notes": ["The coefficients are the independent ones of one domain, in Voigt's notation, with x along a and y in the plane of a and b. e is for a held strain, and d for a free crystal. Both change sign in the inverted crystal.", "The remaining notes are on the crystal's structure and ground state.", "In a wide-gap oxide of Ti, V, Nb, Ta, Mo or W, the gap in r²SCAN is typically 0 to 15% below the measured edge of absorption, by our tests."], "caution": "Some of these results are doubtful; see the notes after them.", "structure": {"cell": {"a": 7.579, "b": 3.996, "c": 9.766}, "sites": [["Cs", "2a", 0, 0.0305, 0], ["Nb", "2a", 0, 0.3859, 0.3897], ["B", "4b", 0.1632, 0.5111, 0.678], ["O", "2a", 0, 0.5346, 0.7439], ["O", "2a", 0, 0.937, 0.3889], ["O", "4b", 0.1765, 0.4408, 0.5429], ["O", "4b", 0.191, 0.4346, 0.2551]], "relaxed_in": "r²SCAN", "starting_structure": "a measured one from the Crystallography Open Database"}, "values": {"largest_longitudinal_e_C_per_m2": 0.5, "largest_longitudinal_d_pC_per_N": 6.0, "largest_shear_d_pC_per_N": 13.9, "size_of_hydrostatic_d_pC_per_N": null, "largest_longitudinal_g_mV_m_per_N": 72.0, "largest_thickness_coupling_k2_percent": null, "largest_shear_thickness_coupling_k2_percent": null, "largest_clamped_film_e31f_C_per_m2": 0.84, "largest_harvesting_figure_GPa": 7.4, "e_C_per_m2": {"e15": 0.18, "e24": -0.1, "e31": 0.88, "e32": 0.05, "e33": 0.12}, "d_pC_per_N": {"d15": 2.1, "d24": -13.9, "d31": 5.7, "d32": -1.4, "d33": -0.4}, "elastic_constants_GPa": {"C11": 164, "C12": 31.3, "C13": 33.2, "C22": 84.7, "C23": 25.9, "C33": 96.8, "C44": 7.1, "C55": 86.8, "C66": 10.0}}, "ground_state": {"method": "r²SCAN", "program": "dft", "energy_above_hull_meV_per_atom": 0, "magnetic_order": "none"}, "notes_on_the_results": {"notes": ["The longitudinal e is largest in size along (x, y, z) = (0.80, 0.00, 0.61), at +0.50 C/m². Of that, −0.15 comes from the electrons with the atoms held, and +0.65 from the atoms' shifts, to which the vibration at 1201 cm⁻¹ (60% B and 40% O, by kinetic energy) gives +0.33.", "The coupling k² of a plate's longitudinal thickness vibration is too unsure to count as a result, since a strain or a vibration is so soft that a small error in its stiffness would change it by more than a quarter. A shear thickness vibration's k² is too unsure to count as a result, since a small error in the forces would change it by more than a quarter.", "In a film that its substrate holds in the plane, the transverse coefficient e₃₁,f, which is the charge on its faces for a stretch in the plane, is up to 0.84 C/m² in size, with the film's normal along c. With that normal, e₃₁,f is +0.84 C/m² for a stretch along (x, y, z) = (1.00, 0.00, 0.00), against +0.02 for one across that. Of the +0.84, −0.21 comes from the electrons with the atoms held, and +1.05 from the atoms' shifts. The harvesting figure e₃₁,f²/ε is up to 7.4 GPa, with the normal along c, where the film's relative permittivity is 10.6.", "In size, the largest longitudinal d is 6.0 pC/N, along (x, y, z) = (0.00, 0.81, 0.58). The largest voltage coefficient g of a plate with electrodes on its faces, which is d over the free crystal's permittivity, both along its normal, is 72.0 mV m/N, along (x, y, z) = (0.00, 0.84, 0.55). The largest shear coefficient of any cut is 13.9 pC/N in size, with the field along b, and the shear in a plane that contains the field. The hydrostatic coefficient is too unsure to count as a result, since a small error in the forces would change it by more than a quarter. For a field along the polar axis, in whichever sense gives the larger result, the least of the three principal strain coefficients is −1.4 pC/N.", "Those oversensitive figures came out as follows: the longitudinal k² 1.7%, the shear k² 1.8% and the hydrostatic coefficient 3.9 pC/N.", "The lowest vibration at Γ, at 21 cm⁻¹, is too near zero to tell whether the crystal would distort."]}, "run_times": {"this_property": ["r²SCAN DFPT Γ-point phonons, permittivity and Born charges with their ground state (20 atoms, 36 k-points, further k-points of its own for the field's response): 57 s on 16 vCPUs (AMD EPYC).", "r²SCAN single point with Berry-phase polarisation, 7 runs (20 atoms, 84 k-points): 33 to 45 s each on 4 vCPUs (Intel Xeon), summing to 4.7 min.", "Together these used 34 vCPU-minutes."]}}